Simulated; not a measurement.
{"kind": "a ferroelectric domain wall's energy and its barrier to moving", "material": "InN", "phase": "wurtzite (P6₃mc), whose non-polar parent has flat hexagonal layers. That phase is assumed, and needn't be the stable one, nor switch in practice", "condition": "a bulk crystal strained across its polar axis, by −2% in both directions, with c relaxed, as in a film", "wall": "180° wall on (21-30), an IDB* with a kink every 2½ cells, whose step moves those kinks", "method": "Plane-wave PAW DFT at 0 K, with no applied field and no zero-point energy, in our DFT code, whose builds are named with the runs below. The main method is r²SCAN+rVV10, on whose forces the structures were relaxed. The periodic cell has 108 sites and two walls, and is 31 Å long. Its first two vectors are the single domain's, and its third was free, under that domain's own stress, so that the energies are enthalpies. The two domains were joined at a plane and relaxed, from 3 starts. The learned potential PET-MAD then relaxed 15 shaken or shifted copies of one wall, and found no other low form that passed our tests. The step is a climbing elastic band of 7 images, on which one wall moves by 1.13 Å to its next like place, everywhere at once. PET-MAD relaxed 4 starting paths, and DFT 2 of them, with steps that the potential proposed. All that was done again in r²SCAN and PBEsol, each from its own relaxed crystal. The values in LDA and HSE06 are single points on the main method's structures, stretched to each one's own lattice, which tend to agree better than separate relaxations would. Our DFT code's energies are on a 3×2×1 k-mesh through Γ, where the relaxations had it shifted, at a cutoff of 540 eV (510 in HSE06). Its search for lower electronic states was on for each of those points. They began as closed shells, and all of the main method's were also tested with spin. A real wall moves far more easily, by small nuclei and with the help of heat.", "numerical_checks": "In a few early wurtzites and PbTiO₃, VASP's wall energies and barriers on the same structures lay within 3% of these. In 19 walls a search three times as wide changed no energy by over 0.1%, and lowered no barrier by over 3.4 mJ/m² (7%). In short cells of 17 wurtzites and PbTiO₃ the RPA's wall energies lay 3 to 14% over r²SCAN's, and its barriers within 9%. In AgI, CuI and CuBr its energies were 25 to 290% higher, and its barriers up to 41%. In nine fluorites its energies lay within 3%, but for the Pbca wall's, which were about 10 mJ/m² (35 to 71%) lower, and its barriers were up to 54% higher. In longer cells GaN's values moved by under 1%, and the energy and barrier of PbTiO₃'s 90° wall by 1.5 and 11%.", "series": ["The 180° wall on (21-30), an IDB* with a kink every 2½ cells, whose step moves those kinks, in bulk InN that is strained across its polar axis, changing the biaxial strain"], "lab_check": "No measured barrier or binding energy was found, nor any directly measured wall energy, so those are unchecked. The main method met five of six marks on walls' structure and gap, which were set beforehand. At GaN's (10-10) wall one domain's Ga layers lie 7.5 pm along c from the other's N layers, against a measured 8 ± 1 (7% less), and the wall expands by 4.7 pm, against 0 ± 4, which is the miss (1.7% of the planes' spacing; Labat et al., doi:10.1021/acsnano.5b03857). That plane is lower than (11-20), as is seen. The gap there is unchanged within 0.4%, where luminescence suggests a fall of 0.55% (arXiv:1607.04036). That met its mark only barely, so small changes of a gap shouldn't be trusted. In GaN with 31% Sc, the steps between facing columns are 2% larger for the metals, and 15% smaller for N, than those imaged in a film that its authors modelled at that share (arXiv:2312.08645).", "doubts": ["Some of these results are doubtful; see the notes after them."], "wall_energy_mJ_per_m2": {"r²SCAN+rVV10": 288.7, "r²SCAN": 264.6, "PBEsol": 262.3, "LDA": 288.7, "HSE06": 256.8}, "barrier_to_one_step_mJ_per_m2": {"r²SCAN+rVV10": 171.2, "r²SCAN": 168.4, "PBEsol": 167.4, "LDA": 178.6, "HSE06": 172.5}, "agreement": "The methods agree on the sign of the wall's energy, and span 11% of the largest value. The methods agree on the sign of the barrier, and span 6% of the largest value.", "frame": "The wall lies in the xy plane, with the domain A above it and B below, and a step moves it upwards, so that B grows. From the non-polar parent, A's cations are shifted against its anions towards +x, and B's towards −x, and at a 90° wall both towards +z as well. A row is a line of atoms along x.", "in_r²SCAN+rVV10": {"single_domain": {"lattice_Å": {"a": 3.467, "c": 5.797}, "tensile_stress_GPa": {"a": -5.5, "c": 0.0}}, "expansion_across_the_wall_pm": 8, "offset_of_A's_cation_lattice_from_B's_along_x_and_y_pm": [74, -1], "rows_across_the_wall": {"columns": "element, height above the wall (Å), shift along x (Å) from the middle of its three anions in the basal plane and the two along c", "rows": ["In -7.2 -0.746", "In -6.4 -0.746", "In -6.1 -0.746", "In -5.3 -0.744", "In -4.9 -0.750", "In -4.2 -0.748", "In -3.8 -0.751", "In -3.0 -0.748", "In -2.6 -0.752", "In -1.9 -0.747", "In -1.5 -0.566", "In -0.8 -0.562", "In -0.4 -0.565", "In 0.4 0.565", "In 0.8 0.563", "In 1.5 0.566", "In 1.9 0.747", "In 2.6 0.752", "In 3.0 0.748", "In 3.8 0.752", "In 4.2 0.749", "In 4.9 0.750", "In 5.3 0.745", "In 6.1 0.747", "In 6.4 0.746", "In 7.2 0.746", "In 7.6 0.746"]}, "bonds_and_charges": {"about": "An ion's neighbours are the counter-ions within 1.27 times the mean of its three shortest bonds.", "in_a_domain": {"In": {"ions_by_number_of_neighbours": {"4": 2}, "shortest_mean_longest_bond_Å": [2.136, 2.14, 2.153], "least_and_most_Bader_charge": [1.56, 1.56]}, "N": {"least_and_most_Bader_charge": [-1.56, -1.56]}}, "within_2.9_Å_of_the_wall": {"In": {"ions_by_number_of_neighbours": {"4": 10}, "shortest_mean_longest_bond_Å": [2.1, 2.134, 2.191], "least_and_most_Bader_charge": [1.55, 1.57]}, "N": {"least_and_most_Bader_charge": [-1.57, -1.56]}}, "the_same_at_the_top_of_the_step": {"In": {"ions_by_number_of_neighbours": {"3": 1, "4": 9}, "shortest_mean_longest_bond_Å": [2.076, 2.13, 2.256], "least_and_most_Bader_charge": [1.53, 1.58]}, "N": {"least_and_most_Bader_charge": [-1.6, -1.55]}}}, "step": {"wall's_area_in_the_cell_Å2": 53.2, "images'_energies_meV": [0, 300, 568, 466, 568, 514, 294, 60, 0], "share_of_the_step's_dipole_by_formal_charges": [0.0, 0.15, 0.33, 0.49, 0.67, 0.75, 0.85, 0.94, 1.0], "furthest_move": "N, by 0.76 Å", "order": "The cell's 2 moving rows go one after another."}}, "in_r²SCAN": {"lattice_Å": {"a": 3.477, "c": 5.811}, "tensile_stress_GPa": {"a": -5.5, "c": 0.0}}, "in_PBEsol": {"lattice_Å": {"a": 3.466, "c": 5.803}, "tensile_stress_GPa": {"a": -5.3, "c": 0.0}}, "band_edges": {"about": "On the k-mesh, with the potentials lined up in the middles of the domains.", "r²SCAN+rVV10": {"gap_of_a_single_domain_eV": 0.02, "gap_of_the_cell_with_walls_eV": 0.063, "shifts_of_its_valence_and_conduction_edges_eV": [0.0, 0.05]}, "HSE06": {"gap_of_a_single_domain_eV": 0.711, "gap_of_the_cell_with_walls_eV": 0.765, "shifts_of_its_valence_and_conduction_edges_eV": [0.0, 0.05]}}, "structure_in_r²SCAN+rVV10": {"about": "The atoms within 5.5 Å of the plane where the domains were joined, in Å.", "cell": [[5.797, 0.0, 0.0], [0.0, 9.173, 0.0], [0.0, 3.262, 30.795]], "atoms": ["In -0.370 0.001 -5.327", "N 3.273 0.000 -5.328", "In 2.524 1.967 -4.961", "N 0.373 1.969 -4.957", "In -0.373 5.901 -4.200", "N 3.273 5.896 -4.200", "In 2.524 7.858 -3.821", "N 0.375 7.863 -3.815", "In -0.372 2.624 -3.061", "N 3.280 2.631 -3.073", "In 2.525 4.587 -2.683", "N 0.381 4.584 -2.691", "In -0.368 8.524 -1.916", "N 3.287 8.516 -1.929", "In 2.558 1.302 -1.590", "N 0.367 1.303 -1.587", "In -0.336 5.273 -0.816", "N 3.273 5.260 -0.822", "In 2.563 7.197 -0.431", "N 0.376 7.211 -0.432", "In 0.335 1.975 0.436", "N 2.522 1.962 0.436", "In 3.234 3.900 0.819", "N -0.375 3.912 0.824", "In 0.340 7.871 1.594", "N 2.531 7.870 1.591", "In 3.267 0.648 1.920", "N -0.388 0.656 1.933", "In 0.372 4.586 2.686", "N 2.516 4.589 2.694", "In 3.268 6.549 3.066", "N -0.383 6.541 3.076", "In 0.374 1.314 3.826", "N 2.524 1.310 3.819", "In 3.271 3.272 4.201", "N -0.376 3.276 4.202", "In 0.373 7.205 4.965", "N 2.523 7.203 4.961", "In 3.268 9.170 5.331", "N -0.376 9.171 5.332"]}, "notes_on_the_results": {"doubts": ["In r²SCAN+rVV10 the filled and empty levels of one structure lie only 0.02 eV apart, so its charges may not be where they are named.", "In LDA the filled and empty levels of one structure lie only 0.00 eV apart, so its charges may not be where they are named.", "In r²SCAN the filled and empty levels of one structure lie only 0.04 eV apart, so its charges may not be where they are named.", "In PBEsol the filled and empty levels of one structure lie only 0.00 eV apart, so its charges may not be where they are named."]}, "run_times": ["r²SCAN+rVV10 relaxation of the unit cell in our DFT code, with starts or steps proposed by the learned potential PET-MAD, and its Berry phases, 2 runs (4 atoms): 31 to 33 s each on 8 vCPUs (AMD EPYC).", "r²SCAN+rVV10 relaxations and elastic bands of a clean wall in our DFT code, with starts or steps proposed by the learned potential PET-MAD (108 atoms): 970 s on 16 vCPUs (AMD EPYC).", "r²SCAN+rVV10 single points in our DFT code, with a search for lower electronic states (108 atoms): 434 s on 16 vCPUs (AMD EPYC).", "LDA relaxation of the unit cell in our DFT code, with starts or steps proposed by the learned potential PET-MAD, 2 runs (4 atoms): 38 to 41 s each on 8 vCPUs (AMD EPYC).", "LDA single points in our DFT code, with a search for lower electronic states (108 atoms): 43 s on 16 vCPUs (AMD EPYC).", "HSE06 relaxation of the unit cell in our DFT code, with starts or steps proposed by the learned potential PET-MAD, 2 runs (4 atoms): 29 to 44 s each on 8 vCPUs (AMD EPYC).", "HSE06 single points in our DFT code, with a search for lower electronic states (108 atoms): 41 s on one H200.", "r²SCAN relaxation of the unit cell in our DFT code, with starts or steps proposed by the learned potential PET-MAD, and its Berry phases, 2 runs (4 atoms): 30 to 31 s each on 8 vCPUs (AMD EPYC).", "r²SCAN relaxations and elastic bands of a clean wall in our DFT code, with starts or steps proposed by the learned potential PET-MAD (108 atoms): 870 s on 16 vCPUs (AMD EPYC).", "r²SCAN single points in our DFT code, with a search for lower electronic states (108 atoms): 78 s on 16 vCPUs (AMD EPYC).", "PBEsol relaxation of the unit cell in our DFT code, with starts or steps proposed by the learned potential PET-MAD, 2 runs (4 atoms): 35 to 39 s each on 8 vCPUs (AMD EPYC).", "PBEsol relaxations and elastic bands of a clean wall in our DFT code, with starts or steps proposed by the learned potential PET-MAD (108 atoms): 1,412 s on 16 vCPUs (Intel Xeon).", "PBEsol single points in our DFT code, with a search for lower electronic states (108 atoms): 79 s on 16 vCPUs (AMD EPYC)."]}